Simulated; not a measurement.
{"material": "amorphous SiO₂/largely crystalline HfO₂ with an oxide layer of 75% Dy and 25% Ca", "family": "dipole layers between amorphous silica and largely crystalline hafnia", "design": {"dopant": "Ca", "codopant": "Dy", "share": 75}, "added_cations_1e14_per_cm2": {"Ca": 1.81, "Dy": 5.44}, "method": "Learned potentials made this structure. NEP89 quenched the two films, and PET-MAD relaxed them, and then, with every mass set to 25 u, melted the middle of the stack at 5000 K, held it at 3200 K for 4.5 ps, cooled it to 1400 K in 9 ps and then to 100 K, and relaxed it. r²SCAN in our DFT code at 500 eV (PAW, Γ point, dipole correction) then relaxed it for up to 12 steps, towards 0.12 eV/Å. Atoms tagged 0 stayed where the potentials put them, and those tagged 2 moved as one body. The undoped stacks' and crystalline oxides' values were calculated beforehand in our DFT code, with the same PAW files. A threshold shift is the vacuum step of a blank, which is the same stack with a layer of HfO₂, less this stack's. The learned potential is poor for open 4f shells, so it melted Y in place of Dy, and only the DFT relaxation tells the two apart. There Dy is trivalent, with its 4f electrons held in the core, so their levels are left out of the gap.", "check_against_measurements": "This method missed its check: for six elements, differences between mean shifts were 0.32 V off, where 0.25 was allowed and predicting no change gives 0.44. That supports a large change's direction, and not its size. The other quantities are unchecked. No measured shift was compared for Ca. Measured with Dy alone, in other stacks: about −0.25 V from a 1 nm cap, of which an unknown share reached the interface (Van Elshocht et al., Journal of Vacuum Science and Technology B 27, 209, 2009).", "limits": "There is no silicon channel, gate metal or fixed charge, and the layer was put at the interface by hand. The potentials have no explicit long-range electrostatics. PET-MAD's energies favour large dipoles more than r²SCAN's do, so it probably exaggerates differences between layers. The slab's free faces can set its gap. The melt's height is fixed by an assumed volume for each oxide, which the added thickness mostly repeats.", "note": "This is one small glass. Its step scatters from glass to glass by 0.6 to 1.2 V, depending on the layer, so only the mean of many is a prediction. A state's shares are as our DFT code divides it among the atoms, and another division would give other shares.", "caution": "Some of these results are doubtful; see the notes after them.", "zero_of_the_shifts": "The blank only adds HfO₂ to HfO₂, which should shift nothing, yet its vacuum step lies 0.26 ± 0.05 V from that of the stack with no layer, for an unknown cause. So the zero of these shifts is unsure by about that much, and those from the blank were mostly more negative than the measured ones.", "threshold_shift_of_all_cells_V": {"mean": -0.595, "standard_error": 0.078, "cells": 128, "mean_from_the_stack_with_no_layer": -0.33}, "r2SCAN": {"vacuum_step_hafnia_less_silica_eV": 0.0, "slab_gap_eV": 3.957, "highest_filled_state_shares": {"O": 0.95, "Si": 0.01, "Hf": 0.03, "Dy": 0.01, "Ca": 0.0}, "lowest_empty_state_shares": {"O": 0.69, "Si": 0.22, "Hf": 0.01, "Dy": 0.03, "Ca": 0.05}, "threshold_shift_V": -1.944, "largest_force_left_eV_per_angstrom": 0.093, "dopants": {"Ca": {"effective_coordination_number": 4.1, "oxygen_bond_angstrom": 2.323, "share_of_its_oxygens_on_Si": 1.0, "share_of_its_oxygens_on_Hf": 0.0}, "Dy": {"effective_coordination_number": 5.28, "oxygen_bond_angstrom": 2.246, "share_of_its_oxygens_on_Si": 0.44, "share_of_its_oxygens_on_Hf": 0.63}}, "Si_O_Si_bridges": 39, "oxygens_on_one_Si": 17, "O_O_bonds": 0}, "structure_from_the_learned_potentials": {"cell_angstrom": [10.5, 10.5, 29.0], "elements": "O O O O O Si Si O Si Si Si Si O O O O O O Si O O O Si O Si Si O Si Si O O O O O O Si O O O O Si O O O O Si Si Si O O O Si Si Si O O O O O O O Si O O O Si O O Si Si O O Hf Hf O Hf Hf O Hf O O O O O Hf O O O O Hf O O Hf Hf Hf Hf Hf O Hf O O Hf Hf O O O O O O O O Hf O O Hf O Hf O O O O O Hf O O Hf O O O O O Hf O O O O Hf O Hf O O O Hf O O O Dy Dy O O O Dy Ca O O Ca Dy O O O O Dy Dy", "tags": "1110001010101101001111000100110001011100111010110101001111011100011100002121211222111211111221211111222121112222222222212111111221222111211212221111111111111111111", "positions_angstrom": [[7.033, 10.176, 11.435], [1.277, 7.858, 10.025], [9.027, 5.892, 16.627], [3.056, 2.138, 5.23], [9.836, 2.84, 7.522], [6.588, 8.017, 8.479], [1.264, 9.38, 16.331], [6.633, 6.939, 7.275], [2.998, 8.247, 9.38], [5.746, 5.693, 6.787], [6.383, 3.591, 11.11], [9.728, 3.36, 5.968], [10.412, 8.015, 12.385], [5.489, 4.24, 12.258], [7.892, 8.933, 8.324], [1.241, 2.437, 11.955], [4.562, 0.267, 6.397], [6.863, 2.815, 7.462], [7.87, 6.26, 10.61], [2.392, 0.078, 16.441], [7.306, 2.386, 11.652], [6.699, 7.282, 9.958], [1.737, 2.535, 6.063], [1.404, 1.349, 7.139], [3.181, 6.99, 6.642], [0.07, 7.027, 9.048], [0.522, 5.616, 8.472], [4.098, 9.515, 7.264], [0.367, 8.919, 11.158], [5.378, 10.032, 15.203], [2.936, 9.624, 8.415], [5.341, 8.984, 8.153], [10.031, 4.957, 6.093], [9.444, 1.017, 12.036], [1.696, 6.51, 6.241], [0.409, 1.266, 11.28], [3.846, 8.296, 10.684], [8.065, 6.694, 12.143], [3.284, 7.019, 8.277], [5.412, 4.876, 8.148], [6.768, 0.398, 15.202], [0.393, 1.594, 9.684], [7.404, 4.744, 10.461], [1.871, 3.975, 6.832], [7.226, 1.335, 18.27], [6.883, 3.196, 5.868], [1.946, 2.873, 13.41], [7.119, 3.281, 16.157], [3.531, 8.483, 6.141], [3.003, 1.73, 13.781], [0.426, 2.668, 5.107], [9.253, 7.104, 13.27], [5.512, 3.273, 8.262], [0.095, 1.511, 8.095], [10.312, 8.207, 7.967], [9.664, 9.351, 10.175], [9.28, 6.633, 9.901], [0.673, 2.834, 14.447], [6.562, 4.777, 5.738], [6.227, 1.865, 15.797], [1.158, 10.273, 11.482], [9.354, 9.404, 8.583], [9.449, 0.382, 7.997], [4.343, 6.039, 6.062], [8.344, 2.953, 5.26], [7.746, 0.905, 12.118], [5.558, 2.958, 9.835], [10.204, 5.948, 13.885], [0.892, 5.282, 6.933], [4.426, 1.811, 6.02], [4.299, 2.592, 7.444], [5.72, 2.302, 5.172], [7.399, 1.828, 23.462], [0.387, 2.758, 19.704], [2.146, 0.685, 23.882], [0.469, 8.109, 19.773], [3.898, 1.835, 23.462], [5.67, 9.445, 20.299], [4.852, 4.711, 14.151], [2.143, 5.938, 23.89], [0.395, 3.088, 21.883], [9.146, 8.378, 23.831], [1.721, 5.348, 16.256], [4.035, 1.464, 18.132], [3.936, 2.951, 19.757], [5.65, 0.684, 23.885], [3.883, 4.298, 18.266], [0.272, 4.093, 18.136], [9.119, 1.774, 19.848], [7.335, 2.815, 19.714], [7.222, 9.126, 18.22], [0.393, 5.614, 22.075], [3.894, 7.088, 23.46], [2.286, 0.326, 18.579], [9.146, 9.746, 22.353], [5.531, 5.61, 18.258], [7.415, 7.974, 19.844], [5.72, 4.251, 20.14], [9.3, 5.584, 18.645], [5.879, 6.805, 16.562], [9.144, 5.936, 23.893], [0.395, 1.831, 23.463], [5.647, 9.749, 22.357], [5.603, 1.689, 20.147], [5.646, 5.94, 23.889], [2.177, 9.521, 20.205], [4.11, 3.662, 15.54], [2.08, 4.255, 20.128], [7.398, 0.363, 22.065], [5.645, 3.127, 23.837], [9.147, 3.123, 23.845], [2.145, 9.752, 22.353], [2.142, 8.38, 23.826], [0.395, 8.34, 21.873], [7.396, 7.085, 23.462], [0.395, 0.366, 22.067], [9.145, 4.495, 22.37], [7.405, 3.086, 21.884], [5.642, 8.381, 23.832], [4.068, 9.387, 18.201], [3.896, 8.34, 21.873], [8.666, 2.797, 16.006], [2.112, 5.47, 18.33], [2.193, 6.934, 19.993], [0.563, 1.326, 18.201], [5.671, 0.208, 18.752], [0.428, 6.697, 18.313], [7.4, 8.335, 21.875], [3.895, 5.613, 22.076], [2.246, 1.76, 20.017], [3.899, 0.366, 22.069], [5.646, 4.501, 22.367], [2.148, 3.126, 23.837], [3.711, 6.801, 17.965], [9.003, 4.225, 20.152], [7.462, 6.412, 18.533], [0.394, 7.087, 23.459], [5.517, 6.938, 19.856], [3.846, 8.042, 19.757], [9.144, 0.68, 23.883], [9.25, 6.985, 20.144], [7.398, 5.612, 22.076], [2.143, 4.499, 22.366], [3.898, 3.088, 21.88], [6.841, 3.864, 17.708], [0.948, 9.19, 17.98], [4.245, 8.133, 16.158], [3.908, 1.584, 15.683], [6.671, 4.36, 15.036], [2.049, 8.157, 15.608], [9.244, 9.459, 20.056], [10.277, 4.355, 15.788], [9.68, 1.092, 14.684], [10.387, 9.828, 15.73], [4.155, 6.62, 14.319], [5.749, 8.5, 11.854], [7.838, 7.696, 16.36], [8.378, 7.935, 14.287], [2.62, 4.377, 13.343], [7.941, 10.27, 16.057], [7.483, 0.794, 13.753], [9.093, 0.228, 18.168], [1.938, 6.264, 14.362]]}, "structure_after_r2SCAN": {"cell_angstrom": [10.5, 10.5, 29.0], "elements": "O O O O O Si Si O Si Si Si Si O O O O O O Si O O O Si O Si Si O Si Si O O O O O O Si O O O O Si O O O O Si Si Si O O O Si Si Si O O O O O O O Si O O O Si O O Si Si O O Hf Hf O Hf Hf O Hf O O O O O Hf O O O O Hf O O Hf Hf Hf Hf Hf O Hf O O Hf Hf O O O O O O O O Hf O O Hf O Hf O O O O O Hf O O Hf O O O O O Hf O O O O Hf O Hf O O O Hf O O O Dy Dy O O O Dy Ca O O Ca Dy O O O O Dy Dy", "tags": "1110001010101101001111000100110001011100111010110101001111011100011100002121211222111211111221211111222121112222222222212111111221222111211212221111111111111111111", "positions_angstrom": [[7.136, 10.167, 11.476], [1.301, 7.893, 9.966], [9.173, 6.176, 16.385], [3.056, 2.138, 5.23], [9.836, 2.84, 7.522], [6.588, 8.017, 8.479], [1.442, 9.695, 15.934], [6.633, 6.939, 7.275], [3.007, 8.247, 9.377], [5.746, 5.693, 6.787], [6.494, 3.602, 11.002], [9.728, 3.36, 5.968], [10.505, 8.086, 12.295], [5.659, 4.276, 12.168], [7.892, 8.933, 8.324], [1.334, 2.54, 11.88], [4.562, 0.267, 6.397], [6.863, 2.815, 7.462], [7.895, 6.281, 10.564], [2.553, 0.408, 16.118], [7.469, 2.392, 11.4], [6.696, 7.304, 9.967], [1.737, 2.535, 6.063], [1.404, 1.349, 7.139], [3.181, 6.99, 6.642], [0.087, 7.053, 9.011], [0.522, 5.616, 8.472], [4.098, 9.515, 7.264], [0.44, 9.008, 11.092], [5.659, 10.328, 15.161], [2.936, 9.624, 8.415], [5.341, 8.984, 8.153], [10.031, 4.957, 6.093], [9.572, 1.062, 11.951], [1.696, 6.51, 6.241], [0.535, 1.337, 11.23], [3.84, 8.296, 10.687], [8.189, 6.619, 12.098], [3.284, 7.019, 8.277], [5.412, 4.876, 8.148], [7.028, 0.722, 15.106], [0.459, 1.654, 9.642], [7.46, 4.767, 10.309], [1.871, 3.975, 6.832], [7.38, 1.689, 18.049], [6.883, 3.196, 5.868], [2.168, 3.119, 13.229], [7.331, 3.621, 15.943], [3.531, 8.483, 6.141], [3.328, 2.041, 13.486], [0.426, 2.668, 5.107], [9.346, 7.196, 13.172], [5.512, 3.273, 8.262], [0.095, 1.511, 8.095], [10.327, 8.222, 7.916], [9.719, 9.401, 10.128], [9.266, 6.705, 9.814], [0.997, 3.064, 14.37], [6.562, 4.777, 5.738], [6.435, 2.195, 15.632], [1.283, 10.337, 11.373], [9.36, 9.397, 8.555], [9.449, 0.382, 7.997], [4.343, 6.039, 6.062], [8.344, 2.953, 5.26], [7.872, 0.952, 12.012], [5.55, 2.954, 9.822], [10.358, 6.099, 13.79], [0.892, 5.282, 6.933], [4.426, 1.811, 6.02], [4.299, 2.592, 7.444], [5.72, 2.302, 5.172], [7.541, 2.234, 23.175], [0.547, 3.143, 19.443], [2.288, 1.09, 23.594], [0.606, 8.5, 19.473], [4.04, 2.241, 23.175], [5.797, 9.833, 20.012], [5.073, 5.028, 13.957], [2.285, 6.344, 23.602], [0.538, 3.494, 21.596], [9.288, 8.784, 23.544], [1.948, 5.699, 16.0], [4.154, 1.829, 17.841], [4.063, 3.308, 19.483], [5.793, 1.09, 23.598], [4.032, 4.662, 18.006], [0.456, 4.492, 17.892], [9.283, 2.158, 19.61], [7.48, 3.186, 19.462], [7.317, 9.477, 17.937], [0.536, 6.019, 21.788], [4.036, 7.494, 23.172], [2.39, 0.703, 18.244], [9.289, 10.152, 22.066], [5.679, 5.955, 18.038], [7.545, 8.352, 19.574], [5.872, 4.633, 19.856], [9.46, 5.961, 18.391], [6.018, 7.05, 16.27], [9.286, 6.342, 23.605], [0.538, 2.237, 23.175], [5.79, 10.155, 22.07], [5.723, 2.067, 19.865], [5.788, 6.346, 23.602], [2.284, 9.91, 19.867], [4.281, 3.993, 15.308], [2.232, 4.634, 19.858], [7.541, 0.769, 21.777], [5.788, 3.532, 23.55], [9.289, 3.529, 23.558], [2.287, 10.158, 22.066], [2.285, 8.785, 23.538], [0.537, 8.745, 21.585], [7.539, 7.491, 23.174], [0.537, 0.772, 21.78], [9.288, 4.901, 22.083], [7.548, 3.492, 21.596], [5.784, 8.786, 23.544], [4.205, 9.75, 17.913], [4.039, 8.746, 21.586], [8.866, 3.124, 15.792], [2.274, 5.858, 18.079], [2.328, 7.326, 19.723], [0.694, 1.745, 17.886], [5.797, 0.585, 18.47], [0.585, 7.09, 18.022], [7.543, 8.741, 21.588], [4.037, 6.018, 21.789], [2.378, 2.121, 19.714], [4.042, 0.772, 21.782], [5.788, 4.906, 22.08], [2.29, 3.531, 23.55], [3.886, 7.169, 17.727], [9.149, 4.607, 19.877], [7.609, 6.786, 18.268], [0.536, 7.493, 23.172], [5.662, 7.318, 19.602], [3.99, 8.428, 19.491], [9.287, 1.085, 23.596], [9.4, 7.383, 19.857], [7.54, 6.018, 21.788], [2.285, 4.904, 22.079], [4.04, 3.494, 21.593], [7.029, 4.22, 17.473], [0.952, 9.618, 17.572], [4.437, 8.475, 15.955], [4.126, 1.892, 15.434], [6.881, 4.67, 14.799], [2.308, 8.422, 15.396], [9.375, 9.847, 19.791], [10.518, 4.637, 15.614], [9.89, 1.413, 14.471], [10.747, 10.023, 14.985], [4.397, 6.981, 13.921], [5.686, 8.548, 11.966], [7.964, 7.967, 16.176], [8.433, 8.101, 14.087], [2.75, 4.653, 13.084], [8.295, 10.654, 15.879], [7.629, 1.09, 13.624], [9.252, 0.616, 17.984], [2.129, 6.573, 14.097]]}, "notes_on_the_results": {"known_limit": "Where our DFT code holds a lanthanide's 4f shell in the core, it uses pslibrary's PAW files with an added f projector. That projector was set by agreement with VASP, so a repeat in VASP isn't wholly independent. "}, "run_times": ["melt and quench of 2 cells with the learned potential PET-MAD, 64 runs (163 atoms): 2,611 to 8,496 s each on 4 vCPUs (AMD EPYC, Intel Xeon).", "r²SCAN relaxation in our DFT code, 128 runs (163 atoms): 133 to 1,072 s each on 16 vCPUs (AMD EPYC, Intel Xeon).", "HSE06 single point in our DFT code, 4 runs (163 atoms): 507 to 1,267 s each on 16 vCPUs (AMD EPYC, Intel Xeon)."]}